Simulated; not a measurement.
{"fragment": "HCl", "formula": "HCl", "covered_by": "P*, 6 in the cell, or 6.2 a nm²", "face": "CsCl-type RuSi(110)", "about": "Part of a network of reactions for the thermal atomic layer deposition of RuSi on itself. The slab was cut from the crystal at rev-vdW-DF2's lattice (a = 2.931 Å), and is 6.3 Å thick, with its lowest 50% of atoms held and Ru and Si outermost. In rev-vdW-DF2 it had the lowest surface energy of 8 endings of 5 low-index faces that aren't polar, each in its smallest cell, at chemical potentials midway between those of the film's equilibria with its two neighbouring solids. In rev-vdW-DF2's tests of this slab with Cl, CO and an adatom, a finer k-mesh than the energies' moved an energy of adsorption by up to 0.03 eV (1.5%), a wider cell (where the site was the same) by 0.02 eV (1.1%), and more held layers by 0.04 eV (2.2%), where the percentages are of those energies' mean size. The film is taken to be this form of the crystal, though it may grow in another, or be amorphous.", "method": "Plane-wave PAW DFT in our DFT code. rev-vdW-DF2 made the structures and vibrations, from starts that learned potentials proposed, and r²SCAN+rVV10, optB88-vdW and RPBE are single points on those structures. optB88-vdW is close kin to rev-vdW-DF2, so their agreement shows little. RPBE has no dispersion, so it binds large fragments too weakly, to the slab and to each other. A star marks what is adsorbed. Energies are electronic, with no zero-point energy unless they say so. PET-MAD ran with D3 dispersion. The slab is Ru32Si32, with its lowest 32 atoms held, in a cell of 0.97 nm² by 22.5 Å, with a dipole correction. Its k-mesh is 2×2 shifted for structures and 3×3 for energies, which are extrapolated from a Gaussian smearing of 0.2 eV. Each energy had a search for lower electronic states. rev-vdW-DF2's also tested for a magnet, and the other methods have spin only where it found one. In a bond or a structure the slab's atoms are marked (s) and the layer's (l), and z is from the slab's highest atom under the layer alone. Atoms count as bonded within 1.22 times the sum of their covalent radii plus 0.1 Å, and hollows of different stacking aren't told apart. Wavenumbers are with the slab held still, so by the reduced mass the stretch of a bond to one of its atoms is too low, by up to about half where that atom is much the lighter. The layer is held still too, so the stretch of a heavy atom's bond to one of its light atoms can be several times too low. The layer serves as the surface. Its atoms stay near their places in the lowest arrangement found in which all touch the slab, and none of the slab's moves by over about 1.8 Å. Each energy is taken against that layer alone. Whatever the equation names is added to the whole layer. Whether such a layer would form, or last at a process's temperature, isn't tested here.", "the_layer_alone_in_rev-vdW-DF2": {"copies_by_their_bonds": {"P to 2 Ru and 1 Si": 6}, "contacts_of_bonding_length_between_copies": {"P–P": 3}}, "known_errors": ["Against 9 binding energies of H, O and small molecules on Ru, Rh and Ir, derived from measurements, the mean absolute error was 0.33 eV (29% of the mean size) in rev-vdW-DF2, 0.49 (43%) in r²SCAN+rVV10, 0.33 (29%) in optB88-vdW and 0.29 (25%) in RPBE. In rev-vdW-DF2, all of them were too strong. RPBE's error is mostly that of NH₃ and two alkanes, which it binds too weakly or not at all. In rev-vdW-DF2, 7 differences between them of over 0.2 eV (0.61 on average) were 25% off, and 100% had the right sign. So rev-vdW-DF2 missed our pass mark (0.2 eV and 25%, with differences under 50% off and 85% right in sign). Trends between faces are barely tested. No measured case had a halogen, a precursor or a large ligand, or was on Mo or a compound.", "That check is of clean faces. Among spectators only two values were checked, water's binding among O on Ru and CO's barrier to burning among O on Rh (with 0.44 of a layer, against the measured 0.5), and the mean absolute error was 0.18 eV (20% of the mean size) in rev-vdW-DF2, 0.33 (37%) in r²SCAN+rVV10, 0.18 (21%) in optB88-vdW and 0.27 (30%) in RPBE. These are too few for a pass.", "A lower arrangement may exist. A fragment that is no step's reactant has seldom had such a start.", "Of 161 random states and tops on covered faces, a search twice as long from another seed found one lower by over 0.1 eV for 29 (18%), by 1.12 eV at most, and only a higher one for 25. It found one for 1 of the 2 that had none.", "In 14 random cases with no spin in the narrower cells, VASP's r²SCAN+rVV10 gave the saddles' heights over their two ends within 0.008 eV of this program's on average (1.0% of their mean size), and 0.04 eV at worst."], "search": "The learned potential PET-MAD relaxed 32 starts, and then 16 changes to the lowest. Another learned potential relaxed the lowest again, with more starts. DFT relaxed 5 of the proposed structures.", "reaction": "HCl(g) → HCl*", "its_energy_eV": {"covered": {"rev-vdW-DF2": -0.27, "r²SCAN+rVV10": -0.29, "optB88-vdW": -0.31, "RPBE": 0.09, "range": "0.40 eV, 167% of their mean size (0.04 eV without RPBE)", "signs": "differ, but only by RPBE's"}, "clean": {"rev-vdW-DF2": -0.25, "r²SCAN+rVV10": -0.33, "optB88-vdW": -0.25, "RPBE": 0.18}}, "rise_from_the_clean_face_eV": {"rev-vdW-DF2": -0.02, "r²SCAN+rVV10": 0.03, "optB88-vdW": -0.06, "RPBE": -0.09, "range": "0.12 eV, of values near zero (0.09 eV without RPBE)", "signs": "too near zero to tell"}, "in_rev-vdW-DF2": {"bonded": "no bond to the slab", "bonded_on_the_clean_face": "Cl to 1 Ru", "bonds_to_the_slab_Å": "none, and the nearest contact is 2.34 Å", "own_bonds_Å": {"Cl1–H2": 1.31}, "bader_charge_e": -0.05, "bader_charges_e": {"Cl1": -0.32, "H2": 0.28}, "work_function_eV": {"the_layer_alone": 5.25, "with_it": 5.42}, "wavenumbers_cm-1": "30 49 78 278 344 2516", "structure_Å": "Cl1 0.00 0.00 3.77; H2 1.03 -0.73 3.40"}, "notes": ["HCl* is bound differently on the clean face (Cl to 1 Ru), so the two faces' values are of unlike states."], "run_times": ["a search for a fragment's layers with the learned potential PET-MAD (84 atoms): 1,433 s on 16 vCPUs (AMD EPYC).", "anneals by molecular dynamics, and relaxations with a learned potential, and not DFT (70 atoms): 105 s on one shared H100.", "relaxations with a learned potential, and not DFT, 2 runs (70 to 72 atoms): 1 to 6 s each on one shared H100.", "rev-vdW-DF2 relaxation of a slab in our DFT code, 9 runs (70 to 72 atoms): 43 to 140 s each on 16 vCPUs (AMD EPYC, Intel Xeon).", "rev-vdW-DF2 single point on a slab in our DFT code, with a search for lower electronic states, 3 runs (70 to 72 atoms): 11 to 193 s each on 16 vCPUs (AMD EPYC, Intel Xeon).", "a search for a fragment's poses with the learned potential PET-MAD (72 atoms): 96 s on 16 vCPUs (AMD EPYC).", "r²SCAN+rVV10 single point on a slab in our DFT code, with a search for lower electronic states, 2 runs (70 to 72 atoms): 119 to 180 s each on 16 vCPUs (AMD EPYC, Intel Xeon).", "optB88-vdW single point on a slab in our DFT code, with a search for lower electronic states, 2 runs (70 to 72 atoms): 23 to 34 s each on 16 vCPUs (AMD EPYC).", "RPBE single point on a slab in our DFT code, with a search for lower electronic states, 2 runs (70 to 72 atoms): 27 to 60 s each on 16 vCPUs (AMD EPYC, Intel Xeon).", "rev-vdW-DF2 force constants of an adsorbate by finite differences in our DFT code (72 atoms): 109 s on 16 vCPUs (AMD EPYC)."]}